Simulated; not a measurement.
{"formula": "Pb2UTeO8", "space_group": "P2_1/c", "property": "effective masses", "method": {"name": "r²SCAN without spin–orbit coupling or phonons, as the bare bands' conductivity masses, averaged over each edge's carriers at 300 K", "program": "The DFT code and BoltzTraP2 26.3.1"}, "notes": ["A carrier's mass is the harmonic mean over directions.", "The distance to the next band is the least at one k-point, among the states within 0.1 eV of the edge.", "Values are capped at 50 mₑ. A heavier mass is only rough, and the interpolation's noise can make it far too light.", "In reality an actinide's 5f bands are much changed by spin–orbit coupling and by correlation, which are left out, so the figures for any edge that is made of them are only a rough guide.", "Coordinates of k are in the reciprocal axes of the conventional cell.", "The remaining notes are on the crystal's structure and ground state.", "Where empty 5f levels set the gap, that in r²SCAN can be far narrower than a hybrid functional's, and we haven't tested it against measurement.", "With spin–orbit coupling a gap in r²SCAN is usually too narrow, so it needn't be nearer the real one than the gap without."], "caution": "Some of these results are doubtful; see the notes after them.", "structure": {"cell": {"a": 5.769, "b": 7.809, "c": 7.965, "beta": 90.81}, "sites": [["Pb", "4e", 0.4951, 0.1657, 0.6856], ["U", "2a", 0, 0, 0], ["Te", "2c", 0, 0, 0.5], ["O", "4e", 0.1097, 0.0274, 0.7317], ["O", "4e", 0.1296, 0.7304, 0.9961], ["O", "4e", 0.2949, 0.0662, 0.0659], ["O", "4e", 0.297, 0.0826, 0.4344]], "relaxed_in": "r²SCAN", "starting_structure": "a measured one from the Crystallography Open Database"}, "values": {"electron_mass_mₑ": "over 50", "electron_masses_by_direction_mₑ": {"along b": "over 50", "at 2° from a": "over 50", "at 2° from the normal to the ab plane": "over 50"}, "electron_density_of_states_mass_mₑ": 46, "effective_density_of_conduction_states_at_300_K_per_cm3": 7.9e+21, "conduction_bottom_at": "Γ", "distance_to_the_next_conduction_band_eV": 0.0, "hole_mass_mₑ": 1.6, "hole_masses_by_direction_mₑ": {"at 5° from [10−1]": 0.95, "at 13° from [101]": 2.2, "along b": 2.4}, "hole_density_of_states_mass_mₑ": 1.6, "effective_density_of_valence_states_at_300_K_per_cm3": 4.9e+19, "valence_top_at": "Γ", "distance_to_the_next_valence_band_eV": 0.19}, "ground_state": {"method": "r²SCAN", "program": "dft", "energy_above_hull_meV_per_atom": 0, "magnetic_order": "none"}, "notes_on_the_results": {"notes": ["Electrons, whose edge lies at Γ: 390 mₑ along b, 860 at 2° from a and 2200 at 2° from the normal to the ab plane, with a harmonic mean of 720. Their density-of-states mass, with all bands and valleys, is 46.1 mₑ. At the edge's own wavevector, the next band lies 0.01 eV higher. Among the states within 0.1 eV of the edge, that vertical distance falls to zero.", "With spin–orbit coupling the conduction bottom is at the zone-boundary point k = (0.5, 0, 0), so the electrons' masses may differ from these."], "on_the_method": {"known_error": "We have no test on bands as narrow as its electrons', whose masses depend strongly on the functional, and whose real carriers often hop as small polarons."}}, "run_times": {"this_property": ["r²SCAN single point with band energies, 5 runs (24 atoms, 24 k-points): from 16 s (bands at 52 k-points) to 62 s (bands at 320 k-points) on 16 vCPUs (AMD EPYC), summing to 3.6 min.", "BoltzTraP2, band interpolation and Boltzmann transport (24 atoms, 8 bands, 461 irreducible k-points): 4 s on 4 vCPUs (AMD EPYC).", "Together these used 58 vCPU-minutes."]}}